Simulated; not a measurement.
{"series": "Gases through monolayer 1H-TaS₂ with no defect", "what_changes": "the gas", "about": "These values are gathered from the members' own records, and the series may have further members that aren't given here. A pair of members is compared in the methods that have both. The methods disagree on it if two put it in opposite orders, each by more than any stated margin, and it's otherwise too close to tell if one is within that margin. Signs are counted likewise. A percentage is null where the mean size is within the margin. Agreement between methods doesn't show that they're right.", "quantities": [{"quantity": "the highest saddle on the lowest way through that was found, over the free gas and the empty sheet (negative where it's no barrier to a molecule that comes from the gas), in eV", "methods_and_checks": ["Plane-wave PAW DFT in VASP 6.6.1, on a neutral, free-standing sheet. r²SCAN+rVV10 (in TaS₂ and NbS₂, rev-vdW-DF2) relaxed the minima and paths, which the learned potential PET-MAD-S 1.6 proposed, and the other functionals are single points at its structures. Energies are static, with no zero-point terms. This kind missed four of its five marks against measurements, in r²SCAN+rVV10, one of them only for want of two rates. The barriers out of bilayer silica's cage for Ar, Kr and Xe are 1% under, 11% over and 22% over those that we infer from release temperatures on Ru (Zhong et al., Adv. Funct. Mater. 29, 1806583), so their rise from Ar to Xe is 57% too steep. Ten wells on graphene are 19% deeper in all than values scaled from graphite's, and neon's twice as deep. Three wells' heights are within 4%. Of twelve measured limits on rates through perfect sheets, ten are met, and for two we have no rate. We found no measured barrier for a known vacancy, boundary or hole, so those are unchecked. The search can miss a lower path or minimum. Eight random cases were searched again, harder and from another seed: seven gave the same within 2 meV, and one a top 16% higher. In cells 1.8 times as large, three cases on graphene and h-BN had tops and wells within 7%. The other functionals are at the main one's lattice constant, so part of their spread is strain. In graphene and h-BN, RPBE gains about 0.8 eV for each Å by which the sheet's bonds lengthen in all, which can be most of a low barrier, and rev-vdW-DF2 a third of that. On the chalcogenides that turns the relaxations' noise into up to 0.01 eV, or all of helium's well. "], "members": [{"member": "H₂", "note": "There is no barrier to give, as the learned potential found no way on which the gas came through whole and left the sheet's atoms in their places. DFT didn't test that. The search met a minimum in which the gas has broken, 0.95 eV under the free gas in rev-vdW-DF2, which includes any change in the sheet's own form. The barrier to that wasn't calculated."}, {"member": "He", "rev-vdW-DF2": 3.23, "optB86b-vdW": 3.22, "RPBE+D3(0)": 3.44}, {"member": "Ne", "rev-vdW-DF2": 5.44, "optB86b-vdW": 5.4, "RPBE+D3(0)": 5.94}], "agreement": {"margin": 0.05, "all methods": {"on_each_member's_sign": {"agree": 2, "disagree": 0}, "on_each_pair's_order": {"agree": 1, "disagree": 0}}, "optB86b-vdW against rev-vdW-DF2": {"on_each_member's_sign": {"agree": 2, "disagree": 0}, "on_each_pair's_order": {"agree": 1, "disagree": 0}, "mean_difference": -0.025, "mean_absolute_difference_as_percent_of_the_mean_size": 0.6, "mean_absolute_difference_in_changes_between_members_as_percent_of_their_mean_size": 1.4}, "RPBE+D3(0) against rev-vdW-DF2": {"on_each_member's_sign": {"agree": 2, "disagree": 0}, "on_each_pair's_order": {"agree": 1, "disagree": 0}, "mean_difference": 0.355, "mean_absolute_difference_as_percent_of_the_mean_size": 8.2, "mean_absolute_difference_in_changes_between_members_as_percent_of_their_mean_size": 13.1}}}, {"quantity": "the lowest unbonded minimum that was found at the opening before any hump of the way through, from above, over the free gas and the empty sheet (negative where it binds), in eV", "methods_and_checks": ["Plane-wave PAW DFT in VASP 6.6.1, on a neutral, free-standing sheet. r²SCAN+rVV10 (in TaS₂ and NbS₂, rev-vdW-DF2) relaxed the minima and paths, which the learned potential PET-MAD-S 1.6 proposed, and the other functionals are single points at its structures. Energies are static, with no zero-point terms. This kind missed four of its five marks against measurements, in r²SCAN+rVV10, one of them only for want of two rates. The barriers out of bilayer silica's cage for Ar, Kr and Xe are 1% under, 11% over and 22% over those that we infer from release temperatures on Ru (Zhong et al., Adv. Funct. Mater. 29, 1806583), so their rise from Ar to Xe is 57% too steep. Ten wells on graphene are 19% deeper in all than values scaled from graphite's, and neon's twice as deep. Three wells' heights are within 4%. Of twelve measured limits on rates through perfect sheets, ten are met, and for two we have no rate. We found no measured barrier for a known vacancy, boundary or hole, so those are unchecked. The search can miss a lower path or minimum. Eight random cases were searched again, harder and from another seed: seven gave the same within 2 meV, and one a top 16% higher. In cells 1.8 times as large, three cases on graphene and h-BN had tops and wells within 7%. The other functionals are at the main one's lattice constant, so part of their spread is strain. In graphene and h-BN, RPBE gains about 0.8 eV for each Å by which the sheet's bonds lengthen in all, which can be most of a low barrier, and rev-vdW-DF2 a third of that. On the chalcogenides that turns the relaxations' noise into up to 0.01 eV, or all of helium's well. "], "members": [{"member": "H₂", "rev-vdW-DF2": -0.05, "optB86b-vdW": -0.069, "RPBE+D3(0)": -0.066}, {"member": "He", "rev-vdW-DF2": -0.019, "optB86b-vdW": -0.033, "RPBE+D3(0)": -0.03}, {"member": "Ne", "rev-vdW-DF2": -0.041, "optB86b-vdW": -0.063, "RPBE+D3(0)": -0.048}], "agreement": {"margin": 0.02, "all methods": {"on_each_member's_sign": {"agree": 2, "disagree": 0, "too_close_to_tell": 1}, "on_each_pair's_order": {"agree": 1, "disagree": 0, "too_close_to_tell": 2}}, "optB86b-vdW against rev-vdW-DF2": {"on_each_member's_sign": {"agree": 2, "disagree": 0, "too_close_to_tell": 1}, "on_each_pair's_order": {"agree": 2, "disagree": 0, "too_close_to_tell": 1}, "mean_difference": -0.0183, "mean_absolute_difference_as_percent_of_the_mean_size": 50.0, "mean_absolute_difference_in_changes_between_members_as_percent_of_their_mean_size": 25.8}, "RPBE+D3(0) against rev-vdW-DF2": {"on_each_member's_sign": {"agree": 2, "disagree": 0, "too_close_to_tell": 1}, "on_each_pair's_order": {"agree": 1, "disagree": 0, "too_close_to_tell": 2}, "mean_difference": -0.0113, "mean_absolute_difference_as_percent_of_the_mean_size": 30.9, "mean_absolute_difference_in_changes_between_members_as_percent_of_their_mean_size": 29.0}}}]}